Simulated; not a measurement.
{"formula": "Mn5FeO12", "space_group": "C2/m", "property": "magnetic ground state among collinear orders", "method": {"name": "r²SCAN+U+rVV10 (U = 1.7 eV on Mn and 2.5 eV on Fe)", "program": "dft", "known_error": "On oxides and halides with a U in our tests, it told rightly whether a magnet has a net moment or is an antiferromagnet in 158 of 184, missed measured ordered moments by 0.3 μB on average, and gave an order to 10 of 11 that really have none. Its competing phases and elements may have used any of our builds. Put on one zero, their energies agreed within 0.13 meV per atom in nine of ten, but about one magnetic run in fifty ended in another state."}, "notes": ["The moments are spins alone, and a site's is that within a sphere whose radius is about 0.4 of its atom's shortest bond.", "A label such as Mn1 counts that element's sites, in the structure's order.", "In our tests on oxides, the gap in r²SCAN with a U missed measured ones by 0.5 eV on average, and was about as often too wide as too narrow."], "caution": "Some of these results are doubtful; see the notes after them.", "values": {"magnetic_order": "ferromagnetic", "kind_of_order_is_decided_in_this_method": true, "net_moment_μB_per_formula_unit": 17.0, "magnetisation_T": 1.06, "site_moments_μB": {"Mn1": 2.7, "Mn2": 2.7, "Mn3": 2.69, "Fe": 2.0, "O1": -0.07, "O2": -0.04, "O3": -0.04, "O4": -0.06}, "list_of_orders": [{"order": "parallel spins", "energy_meV_per_magnetic_atom": 0}, {"order": "spins opposed in none of the Mn3–Mn3 pairs at 2.86 Å, none of the Fe–Mn3 pairs at 2.86 Å and half of the Mn1–Mn3 pairs at 4.71 Å", "energy_meV_per_magnetic_atom": 0.8}, {"order": "spins opposed in none of the Mn3–Mn3 pairs at 2.86 Å, none of the Fe–Mn3 pairs at 2.86 Å and all of the Mn1–Mn3 pairs at 4.71 Å", "energy_meV_per_magnetic_atom": 1.5}, {"order": "Fe opposed to Mn (spins opposed in none of the Mn3–Mn3 pairs at 2.86 Å, all of the Fe–Mn3 pairs at 2.86 Å and none of the Mn1–Mn3 pairs at 4.71 Å)", "energy_meV_per_magnetic_atom": 6.2}, {"order": "spins opposed in all of the Mn3–Mn3 pairs at 2.86 Å, half of the Fe–Mn3 pairs at 2.86 Å and half of the Mn1–Mn3 pairs at 4.71 Å", "energy_meV_per_magnetic_atom": 8.5}]}, "structure": {"cell": {"a": 4.956, "b": 8.557, "c": 8.971, "beta": 79.42}, "sites": [["Mn", "2a", 0, 0, 0], ["Mn", "4g", 0, 0.3333, 0], ["Mn", "4h", 0, 0.1666, 0.5], ["Fe", "2d", 0, 0.5, 0.5], ["O", "4i", 0.1308, 0, 0.607], ["O", "4i", 0.2973, 0, 0.1075], ["O", "8j", 0.2026, 0.1667, 0.8924], ["O", "8j", 0.1306, 0.3349, 0.6073]], "relaxed_in": "r²SCAN+U+rVV10 (U = 1.7 eV on Mn and 2.5 eV on Fe)", "starting_structure": "a calculated one from the Materials Project"}, "ground_state": {"method": "r²SCAN+U+rVV10", "program": "dft", "energy_above_hull_meV_per_atom": 122}, "notes_on_the_results": {"notes": ["By their coarse meshes of k-points, the list's energies can be several meV off.", "This is the lowest state found from 61 collinear starts. The list's distances and energies, per Mn or Fe atom, are from rougher runs with fewer k-points, on the structure relaxed from parallel spins. With the full k-points, and relaxed only where that promised a gain, the best other state lies 0.8 meV per Mn or Fe atom higher. The list leaves out further states, from +6.6 up.", "The electrons with a U may settle in several states, and this is the lowest that a search found in this cell."]}}